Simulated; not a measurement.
{"formula": "Na2CeSnCl8", "space_group": "P2/m", "property": "plasma frequency and Fermi velocity", "method": {"name": "r²SCAN+rVV10", "program": "The DFT code and BoltzTraP2 26.3.1", "known_error": "In our tests on 28 metals, its plasma frequencies missed the measured ones by 13% in the median and were mostly too high, most of all in the magnets Fe and FeSn, at 1.7 and 2.6 times the measured."}, "notes": ["BoltzTraP2 interpolated the bands from 477 irreducible k-points. The sums over the Fermi surface are at 300 K, without spin–orbit coupling. The plasma frequency is Drude's, unscreened. All electrons are taken to have one mean free path λ, which isn't calculated. Correlations that make electrons heavier are left out.", "These are the figures of the magnetic order that is given, and can change much with that order.", "Where Ce's 4f states lie at the Fermi level, their correlation can make the real velocity and plasma frequency far lower.", "The remaining notes are on the crystal's structure and ground state.", "r²SCAN leaves the 4f electron of trivalent Ce at the Fermi level, which can make an insulator a metal. A partly filled 4f shell has several states in r²SCAN, and a calculation can end in one that is up to 0.1 eV per atom above the lowest.", "Without a U, r²SCAN+rVV10 can turn an insulating oxide or halide with moments into a metal.", "r²SCAN+rVV10 can give a metal moments that are too large, or that the real one lacks, and can choose the wrong order."], "caution": "Some of these results are doubtful; see the notes after them.", "values": {"plasma_frequency_eV": 0.86, "rms_fermi_velocity_1e5_m_per_s": 0.98, "resistivity_times_mean_free_path_1e-16_ohm_m2": 128, "lowest_plasma_frequency_eV": 0.11, "highest_plasma_frequency_eV": 1.24, "resistivity_times_mean_free_path_along_best_axis_1e-16_ohm_m2": 66.1, "resistivity_times_mean_free_path_along_worst_axis_1e-16_ohm_m2": null, "spin_polarisation_of_current_percent": -80}, "structure": {"cell": {"a": 6.168, "b": 8.34, "c": 6.407, "beta": 92.35}, "sites": [["Na", "2i", 0, 0.2538, 0], ["Ce", "1g", 0.5, 0, 0.5], ["Sn", "1h", 0.5, 0.5, 0.5], ["Cl", "2m", 0.2385, 0, 0.1578], ["Cl", "2n", 0.2433, 0.5, 0.1706], ["Cl", "4o", 0.2678, 0.2541, 0.6546]], "relaxed_in": "r²SCAN+rVV10", "starting_structure": "a calculated one from the Alexandria database"}, "ground_state": {"method": "r²SCAN+rVV10", "program": "dft", "energy_above_hull_meV_per_atom": 108, "magnetic_order": "ferromagnetic"}, "notes_on_the_results": {"notes": ["The plasma frequency is 1.24 eV along [101], 0.81 along b and 0.11 at 2° from [10−1], with a root mean square of 0.86.", "The resistivity times λ is 66.1 × 10⁻¹⁶ Ω m² along [101], 126 along b and 2400 along [10−1], with a harmonic mean of 128. A product of over 999 isn't given as a value, since it is only rough, and the k-mesh's noise can make it far too low.", "The mean plasma frequency is 0.27 eV for the majority spin and 0.82 eV for the minority spin, which add in squares. In these sums the two spins have 0.65 and 0.16 states per eV and atom, with root-mean-square velocities of 0.34 and 2.11 × 10⁵ m/s. With one relaxation time, the current's spin polarisation is 80%, in favour of the minority spin.", "A plasma frequency under 0.2 eV may be mostly the k-mesh's noise.", "The remaining notes are on the crystal's structure and ground state.", "The ground state's Fermi level lies about 0.4 eV below a gap of about 0.5 eV, with 1 hole between them for every 12 atoms.", "Spin–orbit coupling takes the ground state's density of states at the Fermi level from 0.59 to 0.16 per eV per atom. So large a change may come from a sharp peak, and is then unreliable."]}, "run_times": {"this_property": ["r²SCAN+rVV10 single point with band energies, 5 runs (12 atoms, 256 k-points, spin-polarised): from 68 s (bands at 477 k-points) to 3.4 min (bands at 320 k-points) on 16 vCPUs, summing to 11 min.", "BoltzTraP2, band interpolation and Boltzmann transport, 3 runs (12 atoms, 3 bands): from 2 s (78 irreducible k-points) to 2 s (477 irreducible k-points) on 4 vCPUs (Intel Xeon), summing to 6 s.", "Together these used 2.9 vCPU-hours."]}}